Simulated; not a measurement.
{"material": "amorphous SiO₂/largely crystalline HfO₂ with an oxide layer of 75% Dy and 25% Na", "family": "dipole layers between amorphous silica and largely crystalline hafnia", "design": {"dopant": "Na", "codopant": "Dy", "share": 75}, "added_cations_1e14_per_cm2": {"Dy": 5.44, "Na": 1.81}, "method": "Learned potentials made this structure. NEP89 quenched the two films, and PET-MAD relaxed them, and then, with every mass set to 25 u, melted the middle of the stack at 5000 K, held it at 3200 K for 4.5 ps, cooled it to 1400 K in 9 ps and then to 100 K, and relaxed it. r²SCAN in our DFT code at 500 eV (PAW, Γ point, dipole correction) then relaxed it for up to 12 steps, towards 0.12 eV/Å. Atoms tagged 0 stayed where the potentials put them, and those tagged 2 moved as one body. The undoped stacks' and crystalline oxides' values were calculated beforehand in our DFT code, with the same PAW files. A threshold shift is the vacuum step of a blank, which is the same stack with a layer of HfO₂, less this stack's. The learned potential is poor for open 4f shells, so it melted Y in place of Dy, and only the DFT relaxation tells the two apart. There Dy is trivalent, with its 4f electrons held in the core, so their levels are left out of the gap.", "check_against_measurements": "This method missed its check: for six elements, differences between mean shifts were 0.32 V off, where 0.25 was allowed and predicting no change gives 0.44. That supports a large change's direction, and not its size. The other quantities are unchecked. Measured with Dy alone, in other stacks: about −0.25 V from a 1 nm cap, of which an unknown share reached the interface (Van Elshocht et al., Journal of Vacuum Science and Technology B 27, 209, 2009). No measured shift was compared for Na.", "limits": "There is no silicon channel, gate metal or fixed charge, and the layer was put at the interface by hand. The potentials have no explicit long-range electrostatics. PET-MAD's energies favour large dipoles more than r²SCAN's do, so it probably exaggerates differences between layers. The slab's free faces can set its gap. The melt's height is fixed by an assumed volume for each oxide, which the added thickness mostly repeats.", "note": "This is one small glass. Its step scatters from glass to glass by 0.6 to 1.2 V, depending on the layer, so only the mean of many is a prediction. A state's shares are as our DFT code divides it among the atoms, and another division would give other shares.", "caution": "Some of these results are doubtful; see the notes after them.", "zero_of_the_shifts": "The blank only adds HfO₂ to HfO₂, which should shift nothing, yet its vacuum step lies 0.26 ± 0.05 V from that of the stack with no layer, for an unknown cause. So the zero of these shifts is unsure by about that much, and those from the blank were mostly more negative than the measured ones.", "threshold_shift_of_all_cells_V": {"mean": -0.84, "standard_error": 0.089, "cells": 127, "mean_from_the_stack_with_no_layer": -0.579}, "r2SCAN": {"vacuum_step_hafnia_less_silica_eV": -0.362, "slab_gap_eV": 3.99, "highest_filled_state_shares": {"O": 0.94, "Si": 0.0, "Hf": 0.05, "Na": 0.0, "Dy": 0.01}, "lowest_empty_state_shares": {"O": 0.51, "Si": 0.03, "Hf": 0.29, "Na": 0.03, "Dy": 0.15}, "threshold_shift_V": -1.226, "largest_force_left_eV_per_angstrom": 0.092, "dopants": {"Dy": {"effective_coordination_number": 4.93, "oxygen_bond_angstrom": 2.242, "share_of_its_oxygens_on_Si": 0.52, "share_of_its_oxygens_on_Hf": 0.52}, "Na": {"effective_coordination_number": 3.92, "oxygen_bond_angstrom": 2.353, "share_of_its_oxygens_on_Si": 0.0, "share_of_its_oxygens_on_Hf": 1.0}}, "Si_O_Si_bridges": 43, "oxygens_on_one_Si": 10, "O_O_bonds": 0}, "structure_from_the_learned_potentials": {"cell_angstrom": [10.5, 10.5, 29.0], "elements": "O Si O O Si O O O O O O O Si Si O O Si Si O O Si O O O O O O Si Si O Si Si O Si Si Si O Si O O O Si Si O O O O O Si Si O O Si Si O O O O O O Si O O O O Si O O O O Si O O O O Hf O O Hf O O O O O O O Hf O O O O O O Hf O O O O Hf O O O Hf Hf O O Hf Hf O O O O O O O O Hf O Hf O Hf Hf O Hf O Hf O Hf O Hf Hf O Hf O O Hf O Hf Hf O O Hf O Hf O O O Na Dy Dy O O Dy Dy O Dy O Dy Na O O O", "tags": "111010100010011100000100100111111011000101011111000100100001010010110010122222112211112221212122112212111122211111121222122221212111212122211211111111111111111111", "positions_angstrom": [[4.857, 4.415, 10.332], [0.229, 8.771, 14.293], [10.164, 0.864, 11.272], [10.174, 3.996, 5.322], [6.073, 1.665, 11.88], [6.128, 1.006, 5.8], [5.688, 1.542, 10.308], [4.032, 7.667, 8.423], [0.287, 7.834, 7.638], [8.171, 8.088, 7.987], [5.56, 0.257, 12.571], [9.475, 1.37, 5.713], [5.433, 10.312, 6.694], [3.417, 3.996, 9.649], [9.628, 8.4, 10.008], [7.9, 9.754, 11.324], [9.619, 8.668, 8.388], [2.504, 10.096, 6.956], [2.319, 4.42, 5.7], [2.261, 8.677, 6.154], [0.765, 8.012, 6.093], [7.179, 7.279, 10.093], [1.303, 0.606, 6.583], [10.314, 9.224, 5.483], [4.873, 8.374, 12.959], [5.412, 8.695, 6.376], [7.575, 3.194, 5.624], [0.942, 4.699, 10.98], [4.298, 9.744, 12.189], [7.184, 4.711, 11.8], [4.15, 6.898, 13.377], [8.603, 0.74, 11.04], [10.262, 4.255, 9.936], [4.936, 7.294, 7.119], [5.602, 4.489, 11.79], [1.432, 7.496, 11.827], [6.409, 2.52, 7.926], [6.594, 1.3, 8.987], [6.242, 6.45, 7.566], [2.839, 2.56, 10.121], [8.523, 5.543, 8.546], [8.262, 8.201, 10.944], [10.264, 0.127, 6.367], [8.111, 1.169, 9.541], [5.612, 9.312, 18.208], [2.017, 8.003, 10.391], [8.102, 6.045, 17.985], [2.672, 7.026, 12.734], [9.132, 2.937, 6.03], [0.816, 5.0, 5.954], [6.099, 10.469, 8.177], [0.916, 3.606, 12.147], [6.217, 2.586, 6.301], [9.75, 4.507, 8.42], [0.433, 6.162, 11.644], [9.269, 3.171, 7.634], [0.504, 5.069, 7.552], [4.152, 6.164, 6.243], [0.719, 6.55, 5.39], [4.183, 9.364, 10.603], [3.755, 4.588, 6.473], [2.326, 5.078, 10.258], [2.544, 9.824, 8.548], [3.454, 4.271, 8.037], [0.576, 8.594, 12.687], [7.463, 6.754, 8.559], [2.988, 10.496, 12.764], [7.692, 1.657, 12.087], [3.888, 0.28, 6.553], [4.923, 3.544, 5.975], [3.218, 8.656, 9.475], [9.679, 10.195, 7.83], [8.719, 5.617, 14.918], [2.751, 2.389, 21.658], [0.025, 2.381, 21.853], [4.155, 7.63, 22.148], [2.783, 0.632, 23.609], [8.035, 0.633, 23.609], [7.134, 9.491, 19.649], [8.489, 9.444, 18.228], [0.019, 5.877, 21.857], [8.029, 4.132, 23.624], [9.263, 0.514, 20.053], [4.242, 4.239, 20.12], [5.391, 2.631, 17.14], [3.108, 2.881, 18.346], [9.402, 4.128, 22.148], [2.779, 4.129, 23.619], [0.344, 0.626, 23.668], [6.705, 7.648, 20.002], [2.743, 5.875, 21.661], [3.814, 7.727, 19.939], [7.992, 5.875, 21.663], [6.829, 5.757, 19.483], [8.002, 2.391, 21.663], [0.026, 9.376, 21.849], [1.453, 4.747, 19.555], [1.497, 10.248, 19.096], [1.493, 2.38, 23.241], [8.032, 7.628, 23.614], [10.464, 8.58, 17.196], [5.591, 7.635, 23.678], [1.583, 7.128, 16.849], [8.881, 7.038, 16.248], [0.749, 7.401, 15.006], [6.708, 3.62, 19.416], [4.155, 4.132, 22.148], [6.744, 2.383, 23.245], [5.272, 9.38, 21.856], [2.864, 2.34, 15.403], [5.06, 9.893, 15.397], [10.462, 5.836, 17.189], [9.545, 7.505, 20.058], [9.3, 4.094, 19.948], [4.201, 0.69, 20.047], [0.341, 7.629, 23.673], [3.611, 3.564, 16.677], [5.595, 0.632, 23.671], [9.407, 7.626, 22.145], [5.588, 4.132, 23.677], [3.369, 9.599, 19.028], [4.161, 0.634, 22.144], [2.78, 7.628, 23.616], [6.739, 5.881, 23.248], [5.276, 2.384, 21.855], [4.918, 2.493, 19.282], [5.268, 5.883, 21.862], [10.402, 9.096, 19.174], [2.75, 9.379, 21.66], [3.145, 5.84, 19.417], [10.331, 5.74, 19.204], [5.195, 5.918, 18.363], [1.492, 9.376, 23.24], [9.099, 2.042, 17.616], [8.002, 9.379, 21.661], [8.326, 2.297, 19.417], [0.338, 4.127, 23.674], [9.412, 0.628, 22.143], [6.742, 9.38, 23.242], [6.638, 1.048, 19.015], [0.807, 10.161, 14.94], [1.488, 5.876, 23.245], [1.367, 7.29, 18.946], [5.786, 0.482, 16.993], [4.16, 6.762, 14.956], [2.889, 5.555, 17.222], [8.359, 7.494, 12.38], [1.439, 2.379, 19.797], [8.863, 5.49, 12.791], [5.052, 7.504, 16.82], [9.143, 8.84, 14.752], [7.016, 7.76, 15.856], [9.394, 0.121, 16.492], [6.907, 9.274, 14.254], [7.438, 0.391, 15.709], [1.644, 1.603, 11.616], [3.03, 8.528, 17.133], [2.958, 0.165, 15.43], [8.382, 3.983, 16.602], [4.9, 5.643, 12.695], [5.359, 2.981, 12.485], [3.802, 0.481, 17.44]]}, "structure_after_r2SCAN": {"cell_angstrom": [10.5, 10.5, 29.0], "elements": "O Si O O Si O O O O O O O Si Si O O Si Si O O Si O O O O O O Si Si O Si Si O Si Si Si O Si O O O Si Si O O O O O Si Si O O Si Si O O O O O O Si O O O O Si O O O O Si O O O O Hf O O Hf O O O O O O O Hf O O O O O O Hf O O O O Hf O O O Hf Hf O O Hf Hf O O O O O O O O Hf O Hf O Hf Hf O Hf O Hf O Hf O Hf Hf O Hf O O Hf O Hf Hf O O Hf O Hf O O O Na Dy Dy O O Dy Dy O Dy O Dy Na O O O", "tags": "111010100010011100000100100111111011000101011111000100100001010010110010122222112211112221212122112212111122211111121222122221212111212122211211111111111111111111", "positions_angstrom": [[4.828, 4.3, 10.266], [0.245, 8.695, 13.991], [10.166, 0.914, 11.33], [10.174, 3.996, 5.322], [6.058, 1.624, 11.859], [6.128, 1.006, 5.8], [5.678, 1.563, 10.284], [4.032, 7.667, 8.423], [0.287, 7.834, 7.638], [8.171, 8.088, 7.987], [5.56, 0.18, 12.45], [9.475, 1.37, 5.713], [5.433, 10.312, 6.694], [3.375, 3.919, 9.633], [9.62, 8.4, 9.996], [7.956, 9.717, 11.412], [9.619, 8.668, 8.388], [2.504, 10.096, 6.956], [2.319, 4.42, 5.7], [2.261, 8.677, 6.154], [0.765, 8.012, 6.093], [7.151, 7.309, 10.067], [1.303, 0.606, 6.583], [10.314, 9.224, 5.483], [4.911, 8.25, 12.74], [5.412, 8.695, 6.376], [7.575, 3.194, 5.624], [0.935, 4.668, 10.938], [4.31, 9.664, 12.1], [7.166, 4.59, 11.603], [4.1, 6.836, 13.147], [8.613, 0.733, 11.074], [10.246, 4.192, 9.92], [4.936, 7.294, 7.119], [5.592, 4.396, 11.698], [1.388, 7.472, 11.604], [6.409, 2.52, 7.926], [6.594, 1.3, 8.987], [6.242, 6.45, 7.566], [2.754, 2.517, 10.166], [8.523, 5.543, 8.546], [8.269, 8.175, 10.927], [10.264, 0.127, 6.367], [8.099, 1.1, 9.562], [5.618, 9.107, 17.756], [1.941, 7.944, 10.165], [8.187, 5.817, 17.578], [2.683, 6.988, 12.406], [9.132, 2.937, 6.03], [0.816, 5.0, 5.954], [6.099, 10.469, 8.177], [0.857, 3.658, 12.173], [6.217, 2.586, 6.301], [9.75, 4.507, 8.42], [0.387, 6.155, 11.477], [9.269, 3.171, 7.634], [0.504, 5.069, 7.552], [4.152, 6.164, 6.243], [0.719, 6.55, 5.39], [4.162, 9.335, 10.523], [3.755, 4.588, 6.473], [2.313, 5.031, 10.218], [2.544, 9.824, 8.548], [3.454, 4.271, 8.037], [0.558, 8.63, 12.379], [7.463, 6.754, 8.559], [2.998, 10.359, 12.712], [7.671, 1.637, 12.088], [3.888, 0.28, 6.553], [4.923, 3.544, 5.975], [3.197, 8.639, 9.423], [9.679, 10.195, 7.83], [8.783, 5.502, 14.614], [2.833, 2.124, 21.109], [0.107, 2.116, 21.304], [4.237, 7.366, 21.6], [2.865, 0.367, 23.06], [8.117, 0.368, 23.061], [7.147, 9.223, 19.139], [8.484, 9.129, 17.691], [0.101, 5.613, 21.308], [8.111, 3.867, 23.075], [9.342, 0.236, 19.48], [4.305, 3.954, 19.584], [5.426, 2.427, 16.559], [3.142, 2.705, 17.775], [9.484, 3.863, 21.6], [2.861, 3.865, 23.07], [0.426, 0.361, 23.119], [6.738, 7.385, 19.478], [2.824, 5.61, 21.112], [3.903, 7.455, 19.395], [8.074, 5.61, 21.114], [6.875, 5.473, 19.015], [8.084, 2.126, 21.114], [0.107, 9.111, 21.301], [1.506, 4.458, 19.035], [1.547, 10.04, 18.594], [1.574, 2.115, 22.692], [8.114, 7.364, 23.065], [10.536, 8.346, 16.772], [5.672, 7.37, 23.129], [1.691, 6.913, 16.365], [8.904, 6.935, 15.963], [0.882, 7.318, 14.548], [6.744, 3.354, 18.878], [4.237, 3.867, 21.599], [6.826, 2.119, 22.696], [5.353, 9.115, 21.308], [2.833, 2.104, 14.871], [5.088, 9.664, 15.021], [10.54, 5.656, 16.698], [9.626, 7.279, 19.532], [9.351, 3.85, 19.42], [4.282, 0.443, 19.547], [0.422, 7.364, 23.124], [3.652, 3.345, 16.104], [5.677, 0.367, 23.122], [9.489, 7.362, 21.597], [5.67, 3.867, 23.128], [3.411, 9.353, 18.596], [4.243, 0.369, 21.596], [2.862, 7.364, 23.067], [6.821, 5.616, 22.7], [5.358, 2.12, 21.307], [4.932, 2.229, 18.704], [5.35, 5.618, 21.313], [10.434, 8.92, 18.727], [2.831, 9.114, 21.111], [3.193, 5.55, 18.888], [10.424, 5.508, 18.71], [5.271, 5.63, 17.86], [1.573, 9.111, 22.692], [9.193, 1.882, 17.134], [8.083, 9.114, 21.112], [8.363, 2.08, 18.907], [0.419, 3.862, 23.126], [9.494, 0.363, 21.594], [6.824, 9.116, 22.694], [6.704, 0.815, 18.472], [0.769, 10.104, 14.636], [1.57, 5.611, 22.696], [1.478, 7.005, 18.468], [5.856, 0.295, 16.512], [3.922, 6.714, 14.709], [2.937, 5.314, 16.732], [8.335, 7.38, 12.307], [1.493, 2.124, 19.212], [8.897, 5.328, 12.56], [5.098, 7.327, 16.469], [9.178, 8.688, 14.47], [7.009, 7.533, 15.446], [9.43, -0.034, 16.095], [6.982, 9.06, 13.875], [7.493, 0.209, 15.255], [1.644, 1.626, 11.804], [3.041, 8.419, 16.7], [2.967, -0.098, 15.166], [8.674, 3.835, 16.139], [4.902, 5.564, 12.577], [5.336, 2.93, 12.477], [3.903, 0.369, 17.075]]}, "notes_on_the_results": {"known_limit": "Where our DFT code holds a lanthanide's 4f shell in the core, it uses pslibrary's PAW files with an added f projector. That projector was set by agreement with VASP, so a repeat in VASP isn't wholly independent. "}, "run_times": ["melt and quench of 2 cells with the learned potential PET-MAD, 64 runs (162 atoms): 2,286 to 7,151 s each on 4 vCPUs (AMD EPYC, Intel Xeon).", "r²SCAN relaxation in our DFT code, 127 runs (162 atoms): 120 to 1,140 s each on 16 vCPUs (AMD EPYC, Intel Xeon).", "HSE06 single point in our DFT code, 4 runs (162 atoms): 818 to 1,476 s each on 16 vCPUs (Intel Xeon)."]}